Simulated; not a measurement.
{"formula": "Ba6AuP2", "space_group": "C2/m", "property": "Mössbauer parameters", "of": {"nucleus": "197Au"}, "method": {"name": "r²SCAN+rVV10", "program": "dft", "known_error": "Those of linear gold(I) were 11 to 38% too small, and those of square-planar gold(III) up to 1.9 mm/s off, most of all where the measured one is near zero. These runs use the DFT code's usual PAW data, as the ground state did."}, "notes": ["The hyperfine field rests on the calculated magnetic order, leaves out its orbital and dipolar parts, which can be as large, and isn't given as a value. It has hardly been tested at this nucleus, and may be several times off.", "Spin–orbit coupling is left out, which can move the gradients at and beside Au. In our tests it moved some heavy elements' by next to nothing, and Bi's in Bi₂Se₃ by over half.", "The gradients are those of the magnetic state, whose order, uneven filling of the orbitals or slight distortion can give a site a gradient or an asymmetry that the structure's symmetry forbids.", "The line was fitted to shifts from −1.47 to +2.45 mm/s, so one outside that range may be further off.", "The remaining notes are on the crystal's structure and ground state.", "r²SCAN+rVV10 can give a metal moments that are too large, or that the real one lacks, and can choose the wrong order."], "structure": {"cell": {"a": 20.523, "b": 4.665, "c": 9.277, "beta": 102.93}, "sites": [["Ba", "4i", 0.1624, 0, 0.1035], ["Ba", "4i", 0.1745, 0, 0.5766], ["Ba", "4i", 0.4915, 0, 0.7466], ["Au", "2a", 0, 0, 0], ["P", "4i", 0.3347, 0, 0.6603]], "relaxed_in": "r²SCAN+rVV10", "starting_structure": "a calculated one from the Alexandria database"}, "values": {"sites": {"Au": {"isomer_shift_mm_per_s": null, "quadrupole_splitting_mm_per_s": 1.99, "Vzz_1e21_V_per_m2": 18.5, "asymmetry": 0.28, "Vzz_axis": "at 28° to its shortest bond (to Ba)", "contact_hyperfine_field_T": null}}}, "ground_state": {"method": "r²SCAN+rVV10", "program": "dft", "energy_above_hull_meV_per_atom": 47, "magnetic_order": "antiferromagnetic"}, "notes_on_the_results": {"notes": ["The parameters are for atoms at rest. Velocities are for the γ ray of 77.3 keV. The splitting has the sign of eQVzz, for the ground level's tabulated quadrupole moment Q of +547 mb (Stone, IAEA, INDC(NDS)-0833, 2021).", "At Au the isomer shift comes out as +8.67 mm/s.", "At Au the calculation gives a contact hyperfine field of size 59.5 T.", "The isomer shift is against a source in Pt, from the density at the nucleus by a straight line that is fitted to the measured shifts of 12 sites. It misses those by nearly a fifth of their range, so the shift isn't given as a value."]}, "run_times": {"this_property": ["r²SCAN+rVV10 single point with electric field gradients (18 atoms, 240 k-points, spin-polarised): 4.7 min on 16 vCPUs (Intel Xeon).", "r²SCAN+rVV10 single point with electric field gradients on a coarser k-mesh as a check (18 atoms, 120 k-points, spin-polarised): 2.7 min on 16 vCPUs (Intel Xeon).", "Together these used 2.0 vCPU-hours."]}}